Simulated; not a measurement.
{"formula": "ScIrSi2", "space_group": "Pnma", "property": "plasma frequency and Fermi velocity", "method": {"name": "r²SCAN", "program": "The DFT code and BoltzTraP2 26.3.1", "known_error": "In our tests on 28 metals, its plasma frequencies missed the measured ones by 13% in the median and were mostly too high, most of all in the magnets Fe and FeSn, at 1.7 and 2.6 times the measured."}, "notes": ["BoltzTraP2 interpolated the bands from 996 irreducible k-points. The sums over the Fermi surface are at 300 K, without spin–orbit coupling. The plasma frequency is Drude's, unscreened. All electrons are taken to have one mean free path λ, which isn't calculated. Correlations that make electrons heavier are left out."], "structure": {"cell": {"a": 6.321, "b": 4.047, "c": 9.522}, "sites": [["Sc", "4c", 0.2354, 0.25, 0.1852], ["Ir", "4c", 0.0885, 0.25, 0.902], ["Si", "4c", 0.2317, 0.25, 0.4744], ["Si", "4c", 0.4611, 0.25, 0.8399]], "relaxed_in": "r²SCAN", "starting_structure": "a calculated one from the Alexandria database"}, "values": {"plasma_frequency_eV": 2.51, "rms_fermi_velocity_1e5_m_per_s": 5.07, "resistivity_times_mean_free_path_1e-16_ohm_m2": 41.4, "lowest_plasma_frequency_eV": 1.14, "highest_plasma_frequency_eV": 3.48, "resistivity_times_mean_free_path_along_best_axis_1e-16_ohm_m2": 24.0, "resistivity_times_mean_free_path_along_worst_axis_1e-16_ohm_m2": 163}, "ground_state": {"method": "r²SCAN", "program": "dft", "energy_above_hull_meV_per_atom": 6, "magnetic_order": "none"}, "notes_on_the_results": {"notes": ["The plasma frequency is 3.48 eV along b, 2.33 along a and 1.14 along c, with a root mean square of 2.51. On their own k-mesh, these sums have 0.14 states per eV and atom at the Fermi level.", "The resistivity times λ is 24.0 × 10⁻¹⁶ Ω m² along b, 40.5 along a and 163 along c, with a harmonic mean of 41.4."]}, "run_times": {"this_property": ["r²SCAN single point with band energies, 7 runs (16 atoms, 192 k-points): from 11 s (bands at 66 k-points) to 42 s (bands at 996 k-points) on 16 vCPUs (AMD EPYC), summing to 2.4 min.", "BoltzTraP2, band interpolation and Boltzmann transport, 4 runs (16 atoms, 6 bands): from 3 s (66 irreducible k-points) to 6 s (996 irreducible k-points) on 4 vCPUs (AMD EPYC), summing to 15 s.", "Together these used 40 vCPU-minutes."]}}